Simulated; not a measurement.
{"formula": "LiMnO4", "space_group": "Cmcm", "property": "Bader charges", "method": {"name": "r²SCAN, with Bader's analysis of the density", "program": "our DFT code", "known_error": "In our tests on over 100 crystals, our DFT code's and VASP's mean charges of an element differed by 0.01 e in the median, and by about 0.3 e at most, in perchlorates, where our DFT code's match a calculation with all the electrons."}, "notes": ["Sites are numbered by element in the order of the structure's list, and are given only where an element's atoms differ by 0.05 e or more.", "A Bader charge is not an oxidation state: in a salt it's usually smaller, and in an alloy it also counts how the atoms share the space.", "Our own script averages the atoms' charges, and gives any maximum of the density on a bond between two like atoms of a non-metal or metalloid to those atoms.", "The remaining notes are on the crystal's structure and ground state.", "The gap in r²SCAN is typically 20 to 30% too narrow, by our tests."], "values": {"mean_charges_e": {"Li": 0.92, "Mn": 2.1, "O": -0.75}, "charges_of_unlike_sites_e": {"O1": -0.69, "O2": -0.81}, "mean_basin_volumes_Å3": {"Li": 3.1, "Mn": 7.0, "O": 15.3}}, "structure": {"cell": {"a": 5.464, "b": 8.282, "c": 6.301}, "sites": [["Li", "4a", 0, 0, 0], ["Mn", "4c", 0, 0.3581, 0.25], ["O", "8f", 0, 0.2484, 0.0447], ["O", "8g", 0.2409, 0.4702, 0.25]], "relaxed_in": "r²SCAN", "starting_structure": "a measured one from the Crystallography Open Database"}, "ground_state": {"method": "r²SCAN", "program": "our DFT code", "energy_above_hull_meV_per_atom": 146, "magnetic_order": "none"}, "run_times": {"this_property": ["Our DFT code, r²SCAN single point with Bader charges (12 atoms, 288 k-points): 15 s on 4 vCPUs (AMD EPYC)."]}}